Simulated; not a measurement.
{"formula": "V2Ni3Ga", "space_group": "Cmmm", "property": "electric field gradients and quadrupole couplings", "method": {"name": "r²SCAN", "program": "our DFT code", "known_error": "In our tests on 74 crystals, none a known magnet or with a U, 83 quadrupole couplings lay typically 10% from the measured ones, but small ones can be far off, and in four salts with nearly degenerate d orbitals Fe's Mössbauer splittings were mostly 1.6 to 3 times too large."}, "notes": ["The gradients are for atoms at rest. Vzz is the tensor's principal value of largest size. A coupling is the size of eQVzz/h, for the isotope's tabulated quadrupole moment Q (Stone, IAEA, INDC(NDS)-0833, 2021). A site's number counts its element's sites in the structure's order.", "The gradients are those of the magnetic state, whose order, uneven filling of the orbitals or slight distortion can give a site a gradient or an asymmetry that the structure's symmetry forbids. Where it makes a site's atoms differ, the largest is given. An NQR line leaves out the hyperfine field of that order, which would split it.", "The remaining notes are on the crystal's structure and ground state.", "r²SCAN can give a metal moments that are too large, or that the real one lacks, and can choose the wrong order."], "caution": "Some of these results are doubtful; see the notes after them.", "structure": {"cell": {"a": 3.811, "b": 11.184, "c": 3.409}, "sites": [["V", "4i", 0, 0.3305, 0], ["Ni", "2c", 0.5, 0, 0.5], ["Ni", "4j", 0, 0.1678, 0.5], ["Ga", "2a", 0, 0, 0]], "relaxed_in": "r²SCAN", "starting_structure": "a calculated one from the Alexandria database"}, "values": {"sites": {"V": {"Vzz_1e21_V_per_m2": -0.81, "asymmetry": 0.05, "isotope": "51V", "quadrupole_coupling_size_MHz": 1.02, "highest_NQR_line_MHz": 0.219}, "Ni1": {"Vzz_1e21_V_per_m2": -1.4, "asymmetry": 0.89, "isotope": "61Ni", "quadrupole_coupling_size_MHz": 5.49, "highest_NQR_line_MHz": 3.08}, "Ni2": {"Vzz_1e21_V_per_m2": 1.59, "asymmetry": 0.23, "isotope": "61Ni", "quadrupole_coupling_size_MHz": 6.23, "highest_NQR_line_MHz": 3.14}, "Ga": {"Vzz_1e21_V_per_m2": 3.9, "asymmetry": 0.25, "Vzz_axis": "along c", "isotope": "69Ga", "quadrupole_coupling_size_MHz": 16.1, "highest_NQR_line_MHz": 8.15}}}, "ground_state": {"method": "r²SCAN", "program": "our DFT code", "energy_above_hull_meV_per_atom": 69, "magnetic_order": "ferromagnetic"}, "notes_on_the_results": {"notes": ["By Löwdin's projections, Ga's p orbital along the axis of Vzz holds 0.85 electrons, and the two across it 0.99 each on average. These counts move charge from anions to cations, so they compare only between sites with like neighbours, and to about 0.03 electron. In our tests an imbalance of under 0.2 electron followed the gradient poorly.", "The gradient at Ni1 and Ni2 is less sure than the known error says. In our repeats of gradients over 0.3 × 10²¹ V/m² that passed our other checks, our DFT code's and VASP's sizes differed by over a quarter at 17 of 48 sites of Ni and 12 of 44 of Ir, against 4% of all others.", "At V, Ni1 and Ni2, a coarser mesh of k-points may change the gradient by up to a quarter, or by 0.04 × 10²¹ V/m² where it is small.", "Where the asymmetry is near 1, Vzz's sign and axis say little."]}, "run_times": {"this_property": ["Our DFT code, r²SCAN single point with electric field gradients, 2 runs (6 atoms, spin-polarised): 25 s (2,496 k-points) and 63 s (5,616 k-points) on 16 vCPUs (AMD EPYC).", "Our DFT code, r²SCAN single point (6 atoms, 1,536 k-points, spin-polarised): 29 s on 16 vCPUs (AMD EPYC).", "Together these used 31 vCPU-minutes."]}}